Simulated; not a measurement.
{"formula": "ThS2", "space_group": "Pnma", "property": "lattice thermal conductivity", "of": {"temperature_K": 600}, "method": {"name": "the phonons' Boltzmann equation with three-phonon, four-phonon and isotope scattering, and wave-like tunnelling between branches, on forces from r²SCAN", "program": "The DFT code, phono3py 4.13 and FourPhonon 1.3, with our own scripts for the force constants", "known_error": "In our test of r²SCAN near 300 K on 7 crystals with such strongly damped phonons, it was typically a factor of 1.4 from the measured value, and mostly too low."}, "notes": ["The conductivity is a mean over directions, for the perfect lattice as it is at 0 K, whether or not that survives to this temperature.", "The force constants were fitted to the forces in 118 randomly displaced supercells, with Born charges found by perturbation theory with r²SCAN.", "The strongest bonds set the cubic forces' share, which says little of a loosely held atom.", "The carriers' medians are weighted by the heat that each mode carries, and that of the free path needn't be the product of the other two. These medians follow whichever modes still carry the heat, so more scattering can raise them.", "Branches are counted from the lowest at each wavevector.", "The phonons' mesh has 637 wavevectors, and a listed mode's share of the heat is that of all its equivalent wavevectors together. The modes nearest Γ also stand for the longer waves that the mesh misses, so their shares, and those of the lowest frequencies, depend on the mesh. The four-phonon rates are sampled at random, so the lifetime and share of a mode that is scattered mostly that way can be far off.", "Tunnelling between branches is in the conductivity, and is left out of the shares of the heat and of the medians.", "Wavevectors q are in the reciprocal axes of the conventional cell.", "The vibrations are calculated without spin–orbit coupling, which can shift them with such heavy atoms.", "The remaining notes are on the crystal's structure and ground state.", "A real form can lie above another if it is made at high pressure or temperature. DFT can also misrank two forms, as r²SCAN puts rutile above anatase, and hcp Co above bcc.", "The gap in r²SCAN is typically 20 to 30% too narrow, by our tests."], "caution": "Some of these results are doubtful; see the notes after them.", "structure": {"cell": {"a": 7.287, "b": 4.31, "c": 8.648}, "sites": [["Th", "4c", 0.2499, 0.25, 0.1163], ["S", "4c", 0.3605, 0.25, 0.4287], ["S", "4c", 0.4729, 0.25, 0.8354]], "relaxed_in": "r²SCAN", "starting_structure": "a measured one from the Crystallography Open Database"}, "values": {"conductivity_W_per_m_K": 1.3, "conductivity_by_axis_W_per_m_K": {"a": 1.4, "b": 1.3, "c": 1.1}, "isotopically_pure_conductivity_W_per_m_K": 1.3, "conductivity_in_100_nm_grains_W_per_m_K": 1.1, "conductivity_by_axis_within_one_100_nm_grain_W_per_m_K": {"a": 1.2, "b": 1.2, "c": 0.98}, "frequency_below_which_heat_is_carried_in_100_nm_grains_cm-1": {"50%": 51, "90%": 217}, "percent_of_heat_by_the_lowest_three_branches_in_100_nm_grains": 52, "lattice_thermal_diffusivity_mm2_per_s": 0.72, "isochoric_heat_capacity_MJ_per_m3_K": 1.79, "heat_carriers": {"median_free_path_nm": 8.3, "median_speed_km_per_s": 2.0, "median_lifetime_ps": 4.2, "percent_of_heat_capacity_that_carries_half_the_heat": 1.3}, "frequency_below_which_heat_is_carried_cm-1": {"50%": 42, "90%": 196}, "percent_of_heat_by_frequency_cm-1": {"0 to 50": 57, "50 to 100": 26, "100 to 150": 5, "150 to 200": 3, "200 to 250": 5, "250 to 300": 3, "over 300": 2}, "percent_of_heat_by_branch": {"1": 18, "2": 22, "3": 20, "4": 4, "5": 2, "6": 3, "7 to 36": 31}, "modes_that_carry_the_most_heat": [{"branch": 3, "at": "q = (1/7, 0, 0)", "equivalent_wavevectors": 2, "frequency_cm-1": 30, "speed_km_per_s": 4.6, "lifetime_ps": 23, "percent_of_heat": 4.5}, {"branch": 3, "at": "q = (0, 0, 1/7)", "equivalent_wavevectors": 2, "frequency_cm-1": 26, "speed_km_per_s": 4.5, "lifetime_ps": 23, "percent_of_heat": 3.5}, {"branch": 2, "at": "q = (1/7, 1/13, 0)", "equivalent_wavevectors": 4, "frequency_cm-1": 20, "speed_km_per_s": 2.2, "lifetime_ps": 39, "percent_of_heat": 2.8}, {"branch": 3, "at": "q = (0, 1/13, 0)", "equivalent_wavevectors": 2, "frequency_cm-1": 25, "speed_km_per_s": 4.0, "lifetime_ps": 18, "percent_of_heat": 2.3}, {"branch": 2, "at": "q = (1/7, 0, 1/7)", "equivalent_wavevectors": 4, "frequency_cm-1": 21, "speed_km_per_s": 2.4, "lifetime_ps": 26, "percent_of_heat": 2.3}, {"branch": 2, "at": "q = (1/7, 1/13, 1/7)", "equivalent_wavevectors": 8, "frequency_cm-1": 25, "speed_km_per_s": 2.4, "lifetime_ps": 13, "percent_of_heat": 1.9}, {"branch": 3, "at": "q = (1/7, 1/13, 0)", "equivalent_wavevectors": 4, "frequency_cm-1": 40, "speed_km_per_s": 4.1, "lifetime_ps": 7.3, "percent_of_heat": 1.8}, {"branch": 1, "at": "q = (1/7, 1/13, 1/7)", "equivalent_wavevectors": 8, "frequency_cm-1": 22, "speed_km_per_s": 2.1, "lifetime_ps": 16, "percent_of_heat": 1.8}], "heat_capacity_weighted_anharmonic_linewidth_percent_of_frequency": 4.8, "cubic_forces_at_classical_thermal_displacements_percent_of_harmonic": 21, "four_phonon_percent_of_heat_carrying_phonons_scattering": 19, "tunnelling_percent_of_conductivity": 18}, "ground_state": {"method": "r²SCAN", "program": "dft", "energy_above_hull_meV_per_atom": 13, "magnetic_order": "none"}, "notes_on_the_results": {"notes": ["The conductivity would be 22% higher without four-phonon scattering, and unchanged in the relaxation-time approximation.", "Our own correction for the longest sound waves, which phono3py's mesh samples poorly, gives 11% of the conductivity.", "The grains' walls are taken to scatter every phonon. The conductivity in grains includes 0.24 W/(m K) of tunnelling, which was calculated again with the walls' scattering added to the modes' widths. The values by axis within one grain include tunnelling.", "Tunnelling isn't calculated again for the mean values without four-phonon scattering and with one isotope of each element, but is held at 0.24 W/(m K).", "By the fitted force constants, the lowest optical mode at Γ is 44 cm⁻¹, moving the atoms mostly along b, with 90% of its kinetic energy on Th and 10% on S; and the lowest mode of the waves that double the cell, at q = (0, 0, 1/2), is 31 cm⁻¹, moving the atoms mostly along b, with 84% of its kinetic energy on Th and 16% on S. Under 40 cm⁻¹ the fit can be off by tens of cm⁻¹, and can hide a weak instability. A mode can be low because its atoms are heavy, so these shares needn't show which atom is held most loosely.", "At 600 K its phonons are strongly damped. Heat then also shifts their frequencies, which is left out, and can change the value by a third or more.", "A separate calculation of its harmonic spectrum, by frozen waves, found no imaginary mode at its own wavevectors.", "The remaining notes are on the crystal's structure and ground state.", "The crystal lies 13 meV per atom above another structure of this formula, one from Alexandria in space group Fm-3m."]}, "run_times": {"this_property": ["Drawing of randomly displaced supercells: 1 s on 4 vCPUs (AMD EPYC).", "r²SCAN single point, 94 runs: from 8 s (48 atoms, 2×2×2 k-mesh) to 73 s (60 atoms, 24 k-points) on 16 vCPUs (AMD EPYC), summing to 29 min.", "r²SCAN single point, 28 runs: from 23 s to 35 s (both of those: 36 atoms, 2×2×2 k-mesh) on 4 vCPUs (AMD EPYC), summing to 13 min.", "r²SCAN DFPT permittivity and Born charges with their ground state (12 atoms, 90 k-points, further k-points of its own for the field's response): 44 s on 16 vCPUs (AMD EPYC).", "phono3py and FourPhonon, phonon Boltzmann transport with three-phonon scattering and randomly sampled four-phonon processes, after a fit of force constants to given forces (12 atoms, 637 three-phonon q-points): 1.9 min on 16 vCPUs (AMD EPYC).", "Together these used 9.4 vCPU-hours."]}}